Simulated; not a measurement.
{"stack_from_the_bottom_up": "Ru(0001) | about 15 O atoms per nm² | Ru(0001)", "subject": "The electrical resistance and the adhesion of a join that holds foreign atoms, such as an etch, a precursor or the air leaves, as at the floor of a via in a chip's wiring.", "series": ["Conductors on both sides of about 15 O atoms per nm² (what changes is the conductor)", "Ru(0001) | about 15 O atoms per nm² | another conductor (what changes is that conductor, and with it the match of the lattices)", "O between two crystals of Ru(0001) (what changes is its amount)"], "method": {"structure": "Plane-wave PAW r²SCAN in our DFT code, at 0 K, with a smooth cutoff centred on 540 eV and no spin–orbit coupling. The slab has 99 atoms and 57 Å², with vacuum beyond it and a dipole correction. Its crystals share one plane lattice, at which each bulk was relaxed along the normal. Each lead's outer planes keep that bulk's spacing, and the upper ones move as one block. The rest was relaxed with 12 k-points in the plane and 0.2 eV of Gaussian smearing, without spin.", "search": "The learned potentials PET-MAD-XS and PET-MAD proposed forms, in 855 relaxations and short anneals. Those varied each crystal's translation and twin, the foreign atoms' places, and the number of each lead's atoms at its face (by whole formula units), which come from or go to its bulk. 3 of 4 independent searches ended within 0.01 J/m² of PET-MAD's lowest. r²SCAN relaxed 11 forms, and the lowest that kept both leads' crystals whole is given, whose start PET-MAD had put 0.03 J/m² over its own. The faces, their orientation and the repeat were chosen, and the foreign atoms were kept at the join and from forming a gas's molecules, so their loss wasn't tried.", "resistance": "Landauer transmission at zero bias between two semi-infinite perfect crystals, from plane-wave PAW DFT in our DFT code, in r²SCAN, PBEsol and LAK (the meta-GGA of Lebeda, Aschebrock and Kümmel), all on one structure. The junction's potential comes from a slab of 198 atoms, with about 15 Å or more of each crystal, k-points that span 38 Å or more, a Gaussian smearing of 0.1 eV and no search for lower electronic states. Each crystal's potential comes from a bulk run of its own. The plane waves fade out smoothly around 540 eV in r²SCAN, 510 eV in PBEsol and 570 eV in LAK. The conductance per area, G, is averaged over the electrons' energies at 300 K, with the atoms at rest, and is summed over 57 inequivalent k-points in r²SCAN, on a fixed mesh of 14×14. With G₁ and G₂ the perfect crystals' ballistic conductances, the specific resistance is 1/G − (1/G₁ + 1/G₂)/2, a formula that takes the arriving electrons' directions to be randomised. 1 fΩ m² is 10⁻¹⁵ Ω m².", "adhesion": "The work of separation is the least that was found for a cut at the join, with the foreign atoms free to take any place on either face, so a fast crack may need more. The leads' atoms only relax after each such move, though that can rebuild a face. None comes from or goes to the bulk on parting, so the faces keep any vacancies of the join. The potentials relaxed 1,063 partings, and r²SCAN their best 6. Those came from two independent searches, whose works differed by 0.03 J/m² (2.8%). They tried other places for the foreign atoms only in cuts that ran among them or within about a plane of the nearest, though then from any depth, and only relaxed the other cuts. Each half keeps the stack's plane lattice, and was shaken and relaxed by r²SCAN, with no other search for reconstructions. The energies are single points with 28 k-points and 0.15 eV of smearing, extrapolated to none, each with a search for lower electronic states, which tries other magnetic orders in r²SCAN only. PBEsol and RPBE use r²SCAN's structures, scaled evenly to their own mean volume of the two leads."}, "checks_and_errors": {"resistance": "This method missed its lab check. On sharp joins of 27 pairs of elemental metals, the main method differed from the resistances measured in cold, mostly sputtered multilayers by a factor of 1.8 on average, with 16 too high, and several off by over threefold. A magnet counted by a quarter of the sum of its two spins' resistances. Without the 4 pairs that mix most in those samples the mean factor was 1.6. Where two pairs' measurements differ by over 75%, it ordered them rightly 83% of the time. Through a layer of h-BN it was many orders of magnitude under the one measurement, whose transferred sheet may not have been in clean contact. We found no usable measurement for a conducting liner, a residue or a compound's join. As a second code, SIESTA with TBtrans repeated 88 of our smaller junctions in PBEsol, on the same structures and by the same formula. Of those, 53 had a liner or residue, and 81 were drawn at random. It gave no result on 2 more. It hadn't finished 2 more. Our DFT code's whole resistance differed from SIESTA's by a median 1.9%, and by at most 17%.", "adhesion": "Works of adhesion missed our lab check, on 12 similar pairs, nearly all with Cu. Clean cells at 0 K differed from the measurements, most of which were made hot, by 99% of their size on average (10 too high).", "our_tests_of_these_stacks": "In 12 stacks, longer leads with refined k-points moved the resistance by under 4%, but by 9% through graphene. In eight, denser k-points moved the work by under 1%. The structure is far less sure. Nearly tied forms have differed twofold in resistance. In ten such joins a repeat of 1.6 to 2 times the area, with nearly the same amount, changed the resistance by a median 11% and by up to 33%. It changed the work by a median 11% and by up to 43%, except that the weakest join's doubled. Those changes include any misses of the searches. In 12 drawn at random, a search of twice the effort from another seed ended over 0.01 J/m² lower twice and higher twice, by up to 0.09 J/m² (about 4% of a typical work). ", "limits": "A join with foreign atoms is in the lowest form that was found with the conductors' faces free to rearrange, and not as a process would leave it. Leads of one conductor are aligned or twinned, so their clean join has no ordinary grain boundary and little or no resistance, whereas two conductors' has its own. The repeat is too small for wide islands. Semilocal functionals can make an oxide or a halide conduct too well."}, "layers_in_r²SCAN": {"lower Ru": {"crystal": "hcp", "surface_cells": 9, "principal_strains_in_the_plane_percent": [0.0, 0.0], "strain_along_the_normal_percent": 0.0}, "O": {"atoms": {"O": 9}, "atoms_per_nm2": 15.8, "range_of_their_heights_A": 0.0}, "upper Ru": {"crystal": "hcp", "surface_cells": 9, "principal_strains_in_the_plane_percent": [0.0, 0.0], "strain_along_the_normal_percent": 0.0, "least_angle_between_its_closest_rows_and_those_of_the_crystal_below_deg": 0}, "the_conductor's_atoms_at_the_join_beyond_two_perfect_faces": 0}, "resistance": {"by_method": {"r²SCAN": {"specific_resistance_fOhm_m2": 0.733, "conductance_per_fOhm_m2": 0.7565, "perfect_crystal's_ballistic_conductance_per_fOhm_m2": 1.7, "percent_of_channels_reflected": 55.4, "change_in_the_resistance_on_every_other_k_point_percent": 3.3}, "PBEsol": {"specific_resistance_fOhm_m2": 0.644, "conductance_per_fOhm_m2": 0.809, "perfect_crystal's_ballistic_conductance_per_fOhm_m2": 1.69, "percent_of_channels_reflected": 52.1, "change_in_the_resistance_on_every_other_k_point_percent": 5.2}, "LAK": {"specific_resistance_fOhm_m2": 0.835, "conductance_per_fOhm_m2": 0.704, "perfect_crystal's_ballistic_conductance_per_fOhm_m2": 1.71, "percent_of_channels_reflected": 58.8, "change_in_the_resistance_on_every_other_k_point_percent": 2.4}}, "range_across_methods_as_percent_of_their_mean": 25.8, "what_it_adds_to_a_via_of_10_by_10_nm_in_r²SCAN_ohm": 7.33}, "adhesion": {"the weakest cut": {"work_of_separation_J_m2": {"r²SCAN": 1.09, "PBEsol": 1.01, "RPBE": 0.1}, "O_atoms_on_each_half": {"lower": 4, "upper": 5}, "outer_layers_of_each_relaxed_half_ending_at_its_face": {"lower": "9 Ru / 9 Ru / 4 O", "upper": "9 Ru / 9 Ru / 5 O"}, "work_functions_of_the_parted_faces_in_r²SCAN_eV": {"lower half": 5.8, "upper half": 6.06}}}, "other_low_forms": [{"r²SCAN_energy_over_the_given_form_J_m2": 0.094, "r²SCAN_specific_resistance_fOhm_m2": 0.76}], "with_copper_for_comparison": {"Cu(111) | about 15 O atoms per nm² | Cu(111)": {"specific_resistance_fOhm_m2": {"r²SCAN": 2.24, "PBEsol": 2.09, "LAK": 2.35}, "work_of_separation_J_m2": {"r²SCAN": 0.81, "PBEsol": 0.86}, "notes": ["On parting, 12 Cu of the leads moved by over 1 Å (up to 3.9), and the work includes whatever that rebuilding gains."]}}, "bonds_and_charges_in_r²SCAN": {"O": {"its_atoms": {"O": {"atoms": 9, "mean_bader_charge_e": -0.95}}, "their_neighbours": {"O-O": {"shortest_A": 2.7}, "O-Ru": {"shortest_A": 2.01, "within_2.53_A": {"for_each_atom": 4.0, "mean_A": 2.06}}}, "the_leads'_atoms_that_it_touches_beyond_that_range": {"Ru": {"atoms": 18, "mean_bader_charge_e": 0.47}}}, "the leads' deeper relaxed planes": {"lower Ru": {"Ru": {"atoms": 18, "mean_bader_charge_e": 0.01}}, "upper Ru": {"Ru": {"atoms": 18, "mean_bader_charge_e": 0.0}}}, "net_bader_charge_e_per_nm2": {"O": -14.9}}, "notes": ["From the bottom up, the repeat's layers of atoms around the O are 9 Ru / 9 Ru / 9 O / 9 Ru / 9 Ru, with 2.1, 2.0, 1.4 and 2.2 Å between their mean heights. One plane there is crossed by no bond of under 3.04 Å between the leads' atoms.", "A small or negative work, as in RPBE, is unsure, since these methods have no long-range dispersion and only r²SCAN relaxed the gap."], "structure": {"about": "The relaxed slab. Its first 18 atoms and its next 18 are perfect crystal, which the lower and the upper lead continue.", "cell_A": [[8.1131, 0.0, 0.0], [-4.0565, 7.0261, 0.0], [0.0, 0.0, 34.0]], "atoms_A": [["Ru", 0.0, 0.0, 8.631], ["Ru", -1.352, 2.342, 8.631], ["Ru", -2.704, 4.684, 8.631], ["Ru", 2.704, 0.0, 8.631], ["Ru", 1.352, 2.342, 8.631], ["Ru", 0.0, 4.684, 8.631], ["Ru", 5.409, 0.0, 8.631], ["Ru", 4.057, 2.342, 8.631], ["Ru", 2.704, 4.684, 8.631], ["Ru", -2.704, 6.245, 6.5], ["Ru", 0.0, 1.561, 6.5], ["Ru", -1.352, 3.903, 6.5], ["Ru", 0.0, 6.245, 6.5], ["Ru", 2.704, 1.561, 6.5], ["Ru", 1.352, 3.903, 6.5], ["Ru", 2.704, 6.245, 6.5], ["Ru", 5.409, 1.561, 6.5], ["Ru", 4.057, 3.903, 6.5], ["Ru", 4.057, 0.785, 24.771], ["Ru", 1.352, 5.469, 24.771], ["Ru", 2.704, 3.127, 24.771], ["Ru", 1.352, 0.785, 24.771], ["Ru", -1.352, 5.469, 24.771], ["Ru", 0.0, 3.127, 24.771], ["Ru", 6.761, 0.785, 24.771], ["Ru", 4.057, 5.469, 24.771], ["Ru", 5.409, 3.127, 24.771], ["Ru", 5.409, 0.004, 26.902], ["Ru", 2.704, 4.688, 26.902], ["Ru", 4.057, 2.346, 26.902], ["Ru", 2.704, 0.004, 26.902], ["Ru", 0.0, 4.688, 26.902], ["Ru", 1.352, 2.346, 26.902], ["Ru", 0.0, 0.004, 26.902], ["Ru", -2.704, 4.688, 26.902], ["Ru", -1.352, 2.346, 26.902], ["Ru", -2.704, 6.245, 14.973], ["Ru", 0.0, 1.561, 14.973], ["Ru", -1.352, 3.903, 14.973], ["Ru", 0.0, 6.245, 14.973], ["Ru", 2.704, 1.561, 14.973], ["Ru", 1.352, 3.903, 14.973], ["Ru", 2.704, 6.245, 14.973], ["Ru", 5.409, 1.561, 14.973], ["Ru", 4.057, 3.903, 14.973], ["Ru", 0.0, 0.001, 12.908], ["Ru", -1.352, 2.343, 12.908], ["Ru", -2.704, 4.685, 12.908], ["Ru", 2.704, 0.001, 12.908], ["Ru", 1.352, 2.343, 12.908], ["Ru", 0.0, 4.685, 12.908], ["Ru", 5.409, 0.001, 12.908], ["Ru", 4.057, 2.343, 12.908], ["Ru", 2.704, 4.685, 12.908], ["Ru", -2.704, 6.244, 10.763], ["Ru", 0.0, 1.559, 10.763], ["Ru", -1.352, 3.901, 10.763], ["Ru", 0.0, 6.244, 10.763], ["Ru", 2.704, 1.559, 10.763], ["Ru", 1.352, 3.901, 10.763], ["Ru", 2.704, 6.244, 10.763], ["Ru", 5.409, 1.559, 10.763], ["Ru", 4.057, 3.901, 10.763], ["Ru", 5.409, 0.001, 18.354], ["Ru", 2.704, 4.685, 18.354], ["Ru", 4.057, 2.343, 18.354], ["Ru", 2.704, 0.001, 18.354], ["Ru", 0.0, 4.685, 18.354], ["Ru", 1.352, 2.343, 18.354], ["Ru", 0.0, 0.001, 18.354], ["Ru", -2.704, 4.685, 18.354], ["Ru", -1.352, 2.343, 18.354], ["Ru", 4.057, 0.784, 20.51], ["Ru", 1.352, 5.468, 20.51], ["Ru", 2.704, 3.126, 20.51], ["Ru", 1.352, 0.784, 20.51], ["Ru", -1.352, 5.468, 20.51], ["Ru", 0.0, 3.126, 20.51], ["Ru", 6.761, 0.784, 20.51], ["Ru", 4.057, 5.468, 20.51], ["Ru", 5.409, 3.126, 20.51], ["Ru", 5.409, 0.004, 22.656], ["Ru", 2.704, 4.688, 22.656], ["Ru", 4.057, 2.346, 22.656], ["Ru", 2.704, 0.004, 22.656], ["Ru", 0.0, 4.688, 22.656], ["Ru", 1.352, 2.346, 22.656], ["Ru", 0.0, 0.004, 22.656], ["Ru", -2.704, 4.688, 22.656], ["Ru", -1.352, 2.346, 22.656], ["O", 1.352, 3.906, 16.985], ["O", 2.704, 1.564, 16.985], ["O", 0.0, 1.564, 16.985], ["O", 0.0, 6.248, 16.985], ["O", 2.704, 6.248, 16.985], ["O", -1.352, 3.906, 16.985], ["O", 4.057, 3.906, 16.985], ["O", -2.704, 6.248, 16.985], ["O", 5.409, 1.564, 16.985]]}, "run_times": ["r²SCAN relaxation of a bulk crystal, in our DFT code (2 atoms): 13 s on 8 vCPUs (AMD EPYC).", "r²SCAN relaxation of the bulk crystals on their common plane lattice, in our DFT code (2 atoms): 13 s on 8 vCPUs (AMD EPYC).", "search for the stack's forms with the learned potentials PET-MAD-XS and PET-MAD, 4 runs (99 atoms): 855 to 1,180 s each on 16 vCPUs (AMD EPYC, Intel Xeon).", "r²SCAN relaxation of the stack, in our DFT code, 11 runs (97 to 99 atoms): 266 to 470 s each on 16 vCPUs (AMD EPYC).", "r²SCAN single point of a strained bulk crystal, in our DFT code (2 atoms): 27 s on 8 vCPUs (AMD EPYC).", "r²SCAN single point, in our DFT code, 4 runs (49 to 99 atoms): 26 to 80 s each on one H200.", "search for the weakest cut with the learned potentials PET-MAD-XS and PET-MAD, 2 runs (99 atoms): 158 to 240 s each on 16 vCPUs (Intel Xeon).", "r²SCAN relaxation of one of the parted halves, in our DFT code, 12 runs (48 to 51 atoms): 8 to 14 s each on one H200.", "PBEsol relaxation of a bulk crystal, in our DFT code (2 atoms): 8 s on 16 vCPUs (AMD EPYC).", "PBEsol single point, in our DFT code, 3 runs (49 to 99 atoms): 14 to 27 s each on one H200.", "RPBE relaxation of a bulk crystal, in our DFT code (2 atoms): 6 s on 16 vCPUs (AMD EPYC).", "RPBE single point, in our DFT code, 3 runs (49 to 99 atoms): 16 to 28 s each on one H200.", "r²SCAN transmission in our DFT code, 2 runs (198 atoms): 93 to 191 s each on one H200.", "PBEsol transmission in our DFT code (198 atoms): 88 s on one H200.", "LAK transmission in our DFT code (198 atoms): 104 s on one H200."]}